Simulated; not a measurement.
{"material": "SrVO₃ on CdSe(0001)", "family": "metallic compounds on III–V and II–VI semiconductors", "design": {"semiconductor": "CdSe", "face": "(0001)", "contact": "SrVO3"}, "name": "SrVO₃ on CdSe(0001)", "semiconductor": "CdSe", "semiconductor_face": "(0001)", "contact": "SrVO3", "contact_structure": "relaxed from COD 1512117", "contact_space_group": "Pm-3m", "spin": "none, so any magnetic order is left out", "terminating_element": null, "segregated_element": null, "method": "Periodic cells of alternating semiconductor and contact, each with two interfaces and its own orientation of the contact, which takes the strain. The learned potential PET-MAD chose each cell's endings and arrangement. Our DFT code then relaxed all but the semiconductor's middle in r²SCAN (PAW, 480 eV). A barrier joins r²SCAN's Fermi level to the bulk's HSE06 band edges through the electrostatic potential in that middle, with spin–orbit coupling in the valence edge. It is the named face's, and the interface energy is the mean of that face's and the opposite one's. The interface energy is against the bulk semiconductor and the strained contact, whose strain energy is the learned potential's, at the chemical potentials given, which are in the middle of any range that is left free, and against the pure element for any added atoms. That with no reservoir has each cell at the potentials that favour it least, of those that the two crystals allow. A relaxation has settled once its forces are under 0.12 eV/Å and the next step promises under 0.03 eV, or once they are under 0.35 eV/Å and two steps have gained under 0.03 eV.", "check_against_measurements": {"summary": "This method failed its comparison with measurements on such contacts. Against 47 published barriers of cleanly laid contacts on III–V crystals, nearly all pure metals and two on an antimony-covered face, it was 0.30 eV off (root mean square), and 0.19 eV too low on average. The difference between two contacts on one crystal was 0.22 eV off, which is worse than the 0.17 eV of predicting none, though the difference between two semiconductors under one metal did beat that. These compounds, the ordered alloys and interface energies are unchecked. So these values are this method's, and aren't known to be a real contact's.", "properties": {}}, "notes": ["on this polar face the barrier is rough, as the potential's slope in the semiconductor's middle is followed in a straight line to the face", "every interface is clean and at 0 K; the search lets the outer 3 to 4 Å of each crystal mix, which for a reactive metal can take up most or all of the contact, as that may be only 11 Å thick", "the search is short and can miss the lowest arrangement, and the barriers have no image lowering or band bending", "the k-mesh is shifted to leave out the zone's centre, so states at a band's very edge aren't sampled; a negative barrier means that the Fermi level lies in the band, and its size is rough", "VASP supplied the band edges' small steps from the k-mesh to the true extrema, and the spin–orbit shift", "the search could add or remove outer atoms, so the element that meets the contact needn't be the one that usually ends this face", "the comparison with measurements above has no II–VI crystal; in a separate one, electron barriers on ZnS, ZnTe and CdTe were nearly 0.4 eV too low"], "caution": "Some of these results are doubtful; see the notes after them.", "electron_barrier_eV": -0.29, "hole_barrier_eV": 1.7, "hse06_band_gap_eV": 1.41, "interface_energy_J_per_m2": 0.55, "interface_energy_with_no_reservoir_J_per_m2": 2.27, "values_are": "means over the cells", "cells_without_a_result": 0, "barrier_standard_error_eV": 0.07, "barrier_standard_error_is": "from the 0.14 eV by which such a contact's cells usually scatter", "chemical_potentials_against_the_elements_eV": {"Cd": -0.76, "Se": -0.76, "Sr": -5.05, "V": -5.05, "O": -1.68}, "cells": [{"contact_face": "(100)", "contact_strains_percent": [-0.7, -1.7], "area_angstrom2": 114.5, "formula": "Cd54O80Se56Sr29V24", "electron_barrier_eV": -0.33, "hole_barrier_eV": 1.74, "interface_energy_J_per_m2": 0.54, "rough_electron_barrier_at_the_opposite_face_eV": 0.91, "k_mesh": [4, 2, 1], "largest_force_eV_per_angstrom": 0.06, "relaxation_settled": true, "thickest_mixed_layer_angstrom": 0.0, "contact_atoms": 133, "contact_atoms_over_3.6_angstrom_from_the_semiconductors": 109, "structure_from_the_learned_potential": {"lattice_angstrom": [[0.0, 7.528, 0.0], [-15.211, -3.764, 0.0], [5.081, 1.586, 42.248]], "species": ["O", "O", "O", "O", "O", "O", "O", "O", "O", "O", "O", "O", "O", "O", "O", "O", "V", "V", "V", "V", "V", "V", "V", "V", "O", "O", "O", "O", "O", "O", "O", "O", "Sr", "Sr", "Sr", "Sr", "Sr", "Sr", "Sr", "Se", "Se", "Se", "Se", "Se", "Se", "Se", "Cd", "Cd", "Cd", "Cd", "Cd", "Cd", "Cd", "Se", "Se", "Se", "Se", "Se", "Se", "Se", "Cd", "Cd", "Cd", "Cd", "Cd", "Cd", "Cd", "Se", "Se", "Se", "Se", "Se", "Se", "Se", "Cd", "Cd", "Cd", "Cd", "Cd", "Cd", "Cd", "Se", "Se", "Se", "Se", "Se", "Se", "Se", "Cd", "Cd", "Cd", "Cd", "Cd", "Cd", "Cd", "Se", "Se", "Se", "Se", "Se", "Se", "Se", "Cd", "Cd", "Cd", "Cd", "Cd", "Cd", "Cd", "Se", "Se", "Se", "Se", "Se", "Se", "Se", "Cd", "Cd", "Cd", "Cd", "Cd", "Cd", "Cd", "Se", "Se", "Se", "Se", "Se", "Se", "Se", "Cd", "Cd", "Cd", "Cd", "Cd", "Cd", "Cd", "Cd", "Cd", "Se", "Cd", "Se", "Se", "Se", "Se", "Se", "Se", "Cd", "Cd", "Sr", "Sr", "Sr", "Sr", "O", "O", "O", "O", "O", "O", "O", "Sr", "Sr", "O", "V", "V", "V", "V", "V", "V", "O", "V", "V", "O", "O", "O", "O", "O", "O", "O", "O", "O", "O", "O", "O", "O", "O", "O", "Sr", "Sr", "Sr", "Sr", "Sr", "Sr", "Sr", "Sr", "O", "O", "O", "O", "O", "O", "O", "O", "V", "V", "V", "V", "V", "V", "V", "V", "O", "O", "O", "O", "O", "O", "O", "O", "O", "O", "O", "O", "O", "O", "O", "O", "Sr", "Sr", "Sr", "Sr", "Sr", "Sr", "Sr", "Sr", "O", "O", "O", "O", "O", "O", "O", "O"], "cartesian_positions_angstrom": [[-3.193, 6.046, -17.855], [-14.612, 2.28, -17.851], [-5.112, 0.401, -17.787], [-12.696, 0.396, -17.784], [-7.017, 2.286, -17.801], [-5.108, 4.158, -17.781], [-12.7, 4.165, -17.77], [-10.801, 2.287, -17.771], [-8.899, 0.383, -17.756], [-3.232, 2.281, -17.74], [-8.896, 4.181, -17.737], [-10.796, -1.479, -17.75], [-14.584, -1.485, -17.716], [-1.301, 4.191, -17.736], [-1.307, 0.365, -17.735], [-6.994, -1.482, -17.726], [-7.001, 0.396, -17.69], [-7.0, 4.165, -17.692], [-10.84, 4.184, -17.674], [-10.834, 0.374, -17.67], [-14.637, 0.383, -17.606], [-14.65, -3.358, -17.604], [-3.174, 0.396, -17.572], [-3.168, 4.154, -17.581], [-3.326, 0.27, -15.891], [-14.499, 0.544, -15.902], [-3.302, 4.304, -15.895], [-14.527, -3.508, -15.897], [-7.002, 0.458, -15.908], [-10.789, 0.441, -15.905], [-6.986, 4.127, -15.898], [-10.803, 4.153, -15.894], [-8.891, 2.287, -15.868], [-12.637, 2.275, -15.835], [-5.196, 6.028, -15.724], [-5.074, 2.277, -15.77], [-1.271, 6.019, -15.671], [-8.958, -1.501, -15.673], [-12.986, -1.513, -15.469], [-15.11, -1.246, -12.982], [-10.878, -1.245, -12.972], [-6.587, -1.248, -12.928], [-8.692, 2.561, -12.829], [-4.357, 2.536, -12.812], [-13.055, 2.539, -12.817], [-2.221, 6.287, -12.798], [-2.087, 3.737, -12.034], [-0.03, 0.076, -11.958], [-8.739, 0.06, -11.952], [-10.881, 3.81, -11.953], [-4.412, 0.033, -11.926], [-6.511, 3.806, -11.911], [-13.047, 0.035, -11.9], [-2.159, 3.754, -9.335], [-8.7, 0.007, -9.299], [-0.011, 0.011, -9.283], [-10.867, 3.779, -9.283], [-4.356, -0.002, -9.271], [-13.03, 0.01, -9.255], [-6.518, 3.772, -9.253], [-15.218, -1.25, -8.425], [-10.86, -1.252, -8.418], [-13.046, 2.533, -8.431], [-6.528, -1.245, -8.422], [-8.699, 2.518, -8.429], [-2.172, 6.252, -8.441], [-4.323, 2.518, -8.435], [-15.211, -1.255, -5.757], [-10.865, -1.255, -5.757], [-13.038, 2.509, -5.757], [-6.519, -1.255, -5.757], [-8.692, 2.509, -5.757], [-2.173, 6.273, -5.757], [-4.346, 2.509, -5.757], [-13.038, 0.0, -4.877], [-8.692, 0.0, -4.877], [-10.865, 3.764, -4.877], [-4.346, 0.0, -4.877], [-6.519, 3.764, -4.877], [0.0, 0.0, -4.877], [-2.173, 3.764, -4.877], [-13.038, 0.0, -2.212], [-8.692, 0.0, -2.212], [-10.865, 3.764, -2.212], [-4.346, 0.0, -2.212], [-6.519, 3.764, -2.212], [0.0, 0.0, -2.212], [-2.173, 3.764, -2.212], [-15.211, -1.255, -1.332], [-10.865, -1.255, -1.332], [-13.038, 2.509, -1.332], [-6.519, -1.255, -1.332], [-8.692, 2.509, -1.332], [-2.173, 6.273, -1.332], [-4.346, 2.509, -1.332], [-15.211, -1.255, 1.332], [-10.865, -1.255, 1.332], [-13.038, 2.509, 1.332], [-6.519, -1.255, 1.332], [-8.692, 2.509, 1.332], [-2.173, 6.273, 1.332], [-4.346, 2.509, 1.332], [-13.038, 0.0, 2.212], [-8.692, 0.0, 2.212], [-10.865, 3.764, 2.212], [-4.346, 0.0, 2.212], [-6.519, 3.764, 2.212], [0.0, 0.0, 2.212], [-2.173, 3.764, 2.212], [-13.038, 0.0, 4.877], [-8.692, 0.0, 4.877], [-10.865, 3.764, 4.877], [-4.346, 0.0, 4.877], [-6.519, 3.764, 4.877], [0.0, 0.0, 4.877], [-2.173, 3.764, 4.877], [-15.211, -1.255, 5.757], [-10.865, -1.255, 5.757], [-13.038, 2.509, 5.757], [-6.519, -1.255, 5.757], [-8.692, 2.509, 5.757], [-2.173, 6.273, 5.757], [-4.346, 2.509, 5.757], [-15.2, -1.276, 8.402], [-10.814, -1.265, 8.529], [-13.066, 2.463, 8.451], [-6.544, -1.203, 8.419], [-8.709, 2.473, 8.386], [-2.156, 6.258, 8.421], [-4.352, 2.519, 8.532], [-6.627, 3.829, 9.203], [-10.87, 3.681, 9.256], [-0.01, 0.006, 9.279], [-4.33, -0.082, 9.28], [-2.09, 3.78, 9.299], [-13.06, -0.05, 9.316], [-8.623, 0.069, 9.47], [-10.742, -1.416, 11.667], [-4.393, 2.592, 11.588], [-6.673, 3.747, 11.868], [-13.097, 2.387, 12.088], [-15.206, -3.625, 11.936], [-10.735, 3.53, 11.947], [-4.28, -0.004, 11.968], [-2.03, 3.631, 11.986], [-13.102, -0.205, 12.006], [-8.708, 0.144, 12.11], [-2.083, 6.186, 12.492], [-6.525, -1.218, 12.498], [-15.141, 0.078, 14.81], [-7.751, 3.735, 14.778], [-11.353, 0.148, 14.874], [-3.751, 3.868, 14.829], [-5.811, 5.63, 14.765], [-1.801, 5.689, 14.827], [-13.297, 2.017, 14.874], [-5.701, 2.107, 14.85], [-13.312, -1.816, 14.967], [-9.631, -1.884, 14.946], [-1.813, 2.047, 14.939], [-15.215, -3.652, 14.979], [-11.47, 3.867, 15.0], [-9.655, 2.073, 14.995], [-5.754, 5.782, 16.445], [-5.716, 1.92, 16.49], [-1.977, 5.767, 16.66], [-1.969, 1.966, 16.638], [-9.466, -1.769, 16.658], [-9.469, 1.952, 16.721], [-3.842, 5.73, 16.678], [-13.33, 1.979, 16.783], [-13.32, -1.764, 16.768], [-13.329, 0.106, 16.77], [-7.616, -1.807, 16.769], [-7.608, 2.007, 16.774], [-15.223, 1.972, 16.768], [-3.833, 2.007, 16.78], [-5.729, 0.089, 16.778], [-1.948, 3.878, 16.78], [-1.898, 0.099, 16.789], [-13.332, 3.86, 16.828], [-9.54, 0.091, 16.82], [-11.449, 1.969, 16.846], [-5.72, 3.886, 16.78], [-11.428, -1.771, 16.844], [-15.224, -1.769, 16.827], [-9.513, 3.869, 16.869], [-11.403, 0.096, 18.723], [-15.27, 0.101, 18.69], [-3.864, 3.871, 18.643], [-7.592, 3.868, 18.664], [-11.396, 3.87, 18.723], [-15.252, -3.656, 18.71], [-3.851, 0.1, 18.624], [-7.598, 0.095, 18.653], [-9.49, -1.773, 18.765], [-13.334, -1.77, 18.726], [-1.942, 1.99, 18.74], [-5.724, 1.974, 18.797], [-9.499, 1.974, 18.736], [-13.356, 1.974, 18.706], [-1.957, 5.751, 18.688], [-5.716, 5.765, 18.797], [-9.521, -1.775, 20.643], [-13.334, -1.774, 20.666], [-1.94, 1.985, 20.613], [-5.728, 1.982, 20.612], [-9.521, 1.978, 20.661], [-13.333, 1.978, 20.666], [-1.936, 5.753, 20.624], [-5.725, 5.753, 20.605], [-11.429, -1.78, 20.621], [-15.237, -1.779, 20.629], [-3.82, 1.987, 20.647], [-7.626, 1.983, 20.661], [-11.432, 1.984, 20.61], [-15.243, 1.986, 20.62], [-3.817, 5.75, 20.643], [-7.618, -1.777, 20.667], [-9.525, 0.106, 20.628], [-13.335, 0.105, 20.608], [-1.925, 3.873, 20.637], [-5.722, 3.87, 20.662], [-9.524, 3.862, 20.653], [-13.337, 3.864, 20.625], [-1.927, 0.101, 20.616], [-5.722, 0.104, 20.671], [-11.431, 0.097, 22.637], [-15.23, 0.1, 22.591], [-3.846, 3.867, 22.575], [-7.629, 3.87, 22.588], [-11.424, 3.868, 22.599], [-15.22, -3.658, 22.593], [-3.836, 0.106, 22.577], [-7.635, 0.099, 22.596], [-9.546, -1.744, 22.53], [-13.321, -1.749, 22.504], [-1.927, 1.968, 22.544], [-5.711, 1.984, 22.559], [-9.55, 1.948, 22.529], [-13.322, 1.957, 22.507], [-1.928, 5.772, 22.544], [-5.707, 5.758, 22.572]]}, "structure_relaxed_in_r2scan": {"lattice_angstrom": [[0.0, 7.528, 0.0], [-15.211, -3.764, 0.0], [5.075, 1.574, 42.269]], "species": ["O", "O", "O", "O", "O", "O", "O", "O", "O", "O", "O", "O", "O", "O", "O", "O", "V", "V", "V", "V", "V", "V", "V", "V", "O", "O", "O", "O", "O", "O", "O", "O", "Sr", "Sr", "Sr", "Sr", "Sr", "Sr", "Sr", "Se", "Se", "Se", "Se", "Se", "Se", "Se", "Cd", "Cd", "Cd", "Cd", "Cd", "Cd", "Cd", "Se", "Se", "Se", "Se", "Se", "Se", "Se", "Cd", "Cd", "Cd", "Cd", "Cd", "Cd", "Cd", "Se", "Se", "Se", "Se", "Se", "Se", "Se", "Cd", "Cd", "Cd", "Cd", "Cd", "Cd", "Cd", "Se", "Se", "Se", "Se", "Se", "Se", "Se", "Cd", "Cd", "Cd", "Cd", "Cd", "Cd", "Cd", "Se", "Se", "Se", "Se", "Se", "Se", "Se", "Cd", "Cd", "Cd", "Cd", "Cd", "Cd", "Cd", "Se", "Se", "Se", "Se", "Se", "Se", "Se", "Cd", "Cd", "Cd", "Cd", "Cd", "Cd", "Cd", "Se", "Se", "Se", "Se", "Se", "Se", "Se", "Cd", "Cd", "Cd", "Cd", "Cd", "Cd", "Cd", "Cd", "Cd", "Se", "Cd", "Se", "Se", "Se", "Se", "Se", "Se", "Cd", "Cd", "Sr", "Sr", "Sr", "Sr", "O", "O", "O", "O", "O", "O", "O", "Sr", "Sr", "O", "V", "V", "V", "V", "V", "V", "O", "V", "V", "O", "O", "O", "O", "O", "O", "O", "O", "O", "O", "O", "O", "O", "O", "O", "Sr", "Sr", "Sr", "Sr", "Sr", "Sr", "Sr", "Sr", "O", "O", "O", "O", "O", "O", "O", "O", "V", "V", "V", "V", "V", "V", "V", "V", "O", "O", "O", "O", "O", "O", "O", "O", "O", "O", "O", "O", "O", "O", "O", "O", "Sr", "Sr", "Sr", "Sr", "Sr", "Sr", "Sr", "Sr", "O", "O", "O", "O", "O", "O", "O", "O"], "cartesian_positions_angstrom": [[-3.183, 6.082, -17.858], [-14.603, 2.313, -17.869], [-5.098, 0.433, -17.801], [-12.683, 0.418, -17.775], [-7.007, 2.312, -17.804], [-5.1, 4.183, -17.785], [-12.715, 4.194, -17.773], [-10.794, 2.312, -17.782], [-8.88, 0.41, -17.762], [-3.214, 2.306, -17.743], [-8.896, 4.208, -17.734], [-10.791, -1.448, -17.775], [-14.584, -1.458, -17.722], [-1.286, 4.218, -17.732], [-1.299, 0.395, -17.748], [-6.98, -1.453, -17.734], [-6.993, 0.424, -17.688], [-6.986, 4.192, -17.709], [-10.809, 4.208, -17.69], [-10.825, 0.394, -17.667], [-14.641, 0.413, -17.617], [-14.627, -3.335, -17.594], [-3.159, 0.425, -17.588], [-3.166, 4.188, -17.624], [-3.314, 0.294, -15.908], [-14.491, 0.585, -15.919], [-3.296, 4.34, -15.924], [-14.532, -3.487, -15.9], [-6.982, 0.479, -15.915], [-10.768, 0.46, -15.917], [-6.981, 4.159, -15.909], [-10.815, 4.195, -15.914], [-8.86, 2.316, -15.874], [-12.623, 2.313, -15.854], [-5.187, 6.056, -15.734], [-5.016, 2.32, -15.788], [-1.292, 6.05, -15.676], [-8.936, -1.483, -15.644], [-12.978, -1.469, -15.484], [-15.126, -1.276, -13.002], [-10.883, -1.268, -12.965], [-6.6, -1.279, -12.928], [-8.713, 2.526, -12.83], [-4.367, 2.5, -12.806], [-13.066, 2.502, -12.83], [-2.223, 6.257, -12.788], [-2.096, 3.706, -12.038], [-0.034, 0.052, -11.962], [-8.744, 0.028, -11.937], [-10.9, 3.782, -11.961], [-4.426, -0.005, -11.932], [-6.524, 3.772, -11.925], [-13.071, -0.005, -11.899], [-2.163, 3.734, -9.333], [-8.704, -0.011, -9.285], [-0.013, -0.008, -9.286], [-10.872, 3.76, -9.288], [-4.359, -0.022, -9.268], [-13.038, -0.008, -9.254], [-6.522, 3.753, -9.26], [-15.225, -1.268, -8.428], [-10.868, -1.27, -8.423], [-13.049, 2.517, -8.435], [-6.53, -1.266, -8.425], [-8.703, 2.506, -8.433], [-2.176, 6.234, -8.448], [-4.329, 2.501, -8.442], [-15.211, -1.255, -5.757], [-10.865, -1.255, -5.757], [-13.038, 2.509, -5.757], [-6.519, -1.255, -5.757], [-8.692, 2.509, -5.757], [-2.173, 6.273, -5.757], [-4.346, 2.509, -5.757], [-13.038, 0.0, -4.877], [-8.692, 0.0, -4.877], [-10.865, 3.764, -4.877], [-4.346, 0.0, -4.877], [-6.519, 3.764, -4.877], [0.0, 0.0, -4.877], [-2.173, 3.764, -4.877], [-13.038, 0.0, -2.212], [-8.692, 0.0, -2.212], [-10.865, 3.764, -2.212], [-4.346, 0.0, -2.212], [-6.519, 3.764, -2.212], [0.0, 0.0, -2.212], [-2.173, 3.764, -2.212], [-15.211, -1.255, -1.332], [-10.865, -1.255, -1.332], [-13.038, 2.509, -1.332], [-6.519, -1.255, -1.332], [-8.692, 2.509, -1.332], [-2.173, 6.273, -1.332], [-4.346, 2.509, -1.332], [-15.211, -1.255, 1.332], [-10.865, -1.255, 1.332], [-13.038, 2.509, 1.332], [-6.519, -1.255, 1.332], [-8.692, 2.509, 1.332], [-2.173, 6.273, 1.332], [-4.346, 2.509, 1.332], [-13.038, 0.0, 2.212], [-8.692, 0.0, 2.212], [-10.865, 3.764, 2.212], [-4.346, 0.0, 2.212], [-6.519, 3.764, 2.212], [0.0, 0.0, 2.212], [-2.173, 3.764, 2.212], [-13.038, 0.0, 4.877], [-8.692, 0.0, 4.877], [-10.865, 3.764, 4.877], [-4.346, 0.0, 4.877], [-6.519, 3.764, 4.877], [0.0, 0.0, 4.877], [-2.173, 3.764, 4.877], [-15.211, -1.255, 5.757], [-10.865, -1.255, 5.757], [-13.038, 2.509, 5.757], [-6.519, -1.255, 5.757], [-8.692, 2.509, 5.757], [-2.173, 6.273, 5.757], [-4.346, 2.509, 5.757], [-15.196, -1.288, 8.406], [-10.819, -1.289, 8.504], [-13.065, 2.442, 8.429], [-6.548, -1.214, 8.405], [-8.721, 2.467, 8.388], [-2.144, 6.24, 8.408], [-4.355, 2.513, 8.502], [-6.623, 3.814, 9.207], [-10.894, 3.666, 9.293], [0.005, -0.013, 9.297], [-4.325, -0.083, 9.239], [-2.098, 3.759, 9.324], [-13.049, -0.059, 9.354], [-8.642, 0.047, 9.462], [-10.705, -1.476, 11.775], [-4.431, 2.575, 11.698], [-6.699, 3.756, 11.868], [-13.104, 2.304, 12.356], [-15.195, -3.712, 11.943], [-10.736, 3.465, 11.968], [-4.282, -0.029, 11.92], [-2.062, 3.608, 11.994], [-13.076, -0.287, 12.016], [-8.695, 0.13, 12.105], [-2.1, 6.168, 12.572], [-6.513, -1.216, 12.572], [-15.148, 0.141, 14.833], [-7.722, 3.752, 14.822], [-11.382, 0.177, 14.908], [-3.735, 3.916, 14.894], [-5.809, 5.619, 14.794], [-1.807, 5.692, 14.843], [-13.281, 2.043, 14.811], [-5.687, 2.149, 14.867], [-13.32, -1.796, 14.981], [-9.645, -1.861, 14.95], [-1.801, 2.073, 14.965], [-15.237, -3.64, 14.996], [-11.49, 3.88, 15.024], [-9.632, 2.096, 15.01], [-5.728, 5.808, 16.486], [-5.723, 1.944, 16.506], [-1.95, 5.79, 16.738], [-1.966, 1.986, 16.659], [-9.462, -1.75, 16.65], [-9.492, 1.97, 16.725], [-3.857, 5.754, 16.703], [-13.337, 2.005, 16.848], [-13.326, -1.741, 16.767], [-13.33, 0.135, 16.769], [-7.626, -1.786, 16.768], [-7.594, 2.024, 16.785], [-15.222, 1.998, 16.775], [-3.83, 2.024, 16.801], [-5.729, 0.111, 16.785], [-1.946, 3.893, 16.806], [-1.9, 0.123, 16.798], [-13.334, 3.878, 16.839], [-9.535, 0.11, 16.83], [-11.434, 1.989, 16.849], [-5.719, 3.9, 16.812], [-11.435, -1.744, 16.856], [-15.224, -1.75, 16.855], [-9.515, 3.896, 16.881], [-11.401, 0.106, 18.744], [-15.273, 0.104, 18.719], [-3.859, 3.883, 18.672], [-7.592, 3.885, 18.678], [-11.388, 3.902, 18.741], [-15.249, -3.617, 18.744], [-3.843, 0.126, 18.631], [-7.603, 0.115, 18.649], [-9.5, -1.751, 18.788], [-13.336, -1.744, 18.748], [-1.937, 2.001, 18.758], [-5.714, 1.985, 18.826], [-9.49, 1.996, 18.759], [-13.348, 1.989, 18.707], [-1.953, 5.775, 18.676], [-5.732, 5.791, 18.798], [-9.488, -1.755, 20.661], [-13.314, -1.754, 20.673], [-1.949, 2.002, 20.638], [-5.751, 1.994, 20.633], [-9.537, 1.994, 20.673], [-13.338, 1.996, 20.682], [-1.926, 5.773, 20.654], [-5.702, 5.771, 20.614], [-11.44, -1.76, 20.631], [-15.238, -1.76, 20.644], [-3.808, 2.002, 20.664], [-7.616, 2.0, 20.682], [-11.428, 2.002, 20.637], [-15.239, 2.004, 20.643], [-3.824, 5.769, 20.651], [-7.624, -1.759, 20.676], [-9.523, 0.129, 20.639], [-13.336, 0.132, 20.631], [-1.925, 3.897, 20.644], [-5.719, 3.892, 20.672], [-9.522, 3.878, 20.667], [-13.336, 3.876, 20.642], [-1.925, 0.111, 20.63], [-5.719, 0.118, 20.691], [-11.432, 0.115, 22.661], [-15.227, 0.112, 22.601], [-3.839, 3.879, 22.588], [-7.625, 3.885, 22.604], [-11.424, 3.887, 22.605], [-15.214, -3.634, 22.606], [-3.826, 0.125, 22.594], [-7.631, 0.115, 22.618], [-9.555, -1.723, 22.517], [-13.321, -1.733, 22.515], [-1.921, 1.986, 22.55], [-5.7, 2.005, 22.566], [-9.538, 1.966, 22.544], [-13.313, 1.978, 22.547], [-1.935, 5.786, 22.564], [-5.718, 5.775, 22.588]]}}, {"contact_face": "(210)", "contact_strains_percent": [1.6, -1.7], "area_angstrom2": 65.4, "formula": "Cd32O42Se32Sr13V13", "electron_barrier_eV": -0.45, "hole_barrier_eV": 1.86, "interface_energy_J_per_m2": 0.67, "rough_electron_barrier_at_the_opposite_face_eV": 1.12, "k_mesh": [4, 4, 1], "largest_force_eV_per_angstrom": 0.115, "relaxation_settled": true, "thickest_mixed_layer_angstrom": 0.0, "contact_atoms": 68, "contact_atoms_over_3.6_angstrom_from_the_semiconductors": 56, "structure_from_the_learned_potential": {"lattice_angstrom": [[0.0, 7.528, 0.0], [-8.692, 0.0, 0.0], [1.962, -0.735, 41.521]], "species": ["O", "O", "O", "O", "V", "V", "O", "Sr", "O", "V", "O", "O", "O", "V", "O", "O", "O", "Sr", "Sr", "Se", "Se", "Se", "Se", "Cd", "Cd", "Cd", "Cd", "Se", "Se", "Se", "Se", "Cd", "Cd", "Cd", "Cd", "Se", "Se", "Se", "Se", "Cd", "Cd", "Cd", "Cd", "Se", "Se", "Se", "Se", "Cd", "Cd", "Cd", "Cd", "Se", "Se", "Se", "Se", "Cd", "Cd", "Cd", "Cd", "Se", "Se", "Se", "Se", "Cd", "Cd", "Cd", "Cd", "Se", "Se", "Se", "Se", "Cd", "Cd", "Cd", "Cd", "Cd", "Se", "Se", "Se", "Se", "Cd", "Cd", "Cd", "O", "O", "O", "O", "V", "O", "O", "Sr", "Sr", "V", "V", "O", "O", "O", "O", "O", "O", "Sr", "Sr", "O", "O", "V", "V", "O", "O", "O", "O", "Sr", "Sr", "O", "O", "V", "V", "O", "O", "O", "O", "Sr", "Sr", "O", "O", "V", "V", "O", "O", "O", "O", "Sr", "Sr"], "cartesian_positions_angstrom": [[-0.901, 5.498, -18.29], [-0.82, 1.832, -18.158], [-5.319, 7.472, -18.221], [-5.277, 3.838, -18.174], [-1.073, 7.548, -18.171], [-0.748, 3.721, -17.846], [-7.806, 3.765, -17.428], [-3.224, 5.465, -16.894], [-7.143, 6.593, -16.568], [-5.806, 0.074, -16.572], [-1.375, 7.28, -16.517], [-1.44, 3.807, -16.312], [-6.434, 1.721, -16.416], [-5.439, 3.222, -16.51], [-3.877, 2.826, -16.202], [-4.461, 7.238, -15.652], [-5.828, 4.428, -15.479], [-8.24, 5.035, -15.05], [-2.355, 1.425, -14.991], [-0.042, 2.55, -13.003], [-2.103, 6.284, -13.084], [-6.566, 6.287, -12.772], [-4.314, 2.467, -12.794], [-6.484, 3.755, -11.952], [-4.322, 7.466, -11.991], [-2.181, 3.818, -11.939], [-8.71, 0.04, -11.924], [-6.522, 3.749, -9.284], [-4.34, 7.507, -9.306], [-2.172, 3.793, -9.282], [-0.015, 0.027, -9.272], [-6.522, 6.271, -8.449], [-8.701, 2.532, -8.422], [-2.178, 6.292, -8.415], [-4.339, 2.492, -8.449], [-6.519, 6.273, -5.757], [-8.692, 2.509, -5.757], [-2.173, 6.273, -5.757], [-4.346, 2.509, -5.757], [-4.346, 0.0, -4.877], [-6.519, 3.764, -4.877], [0.0, 0.0, -4.877], [-2.173, 3.764, -4.877], [-4.346, 0.0, -2.212], [-6.519, 3.764, -2.212], [0.0, 0.0, -2.212], [-2.173, 3.764, -2.212], [-6.519, 6.273, -1.332], [-8.692, 2.509, -1.332], [-2.173, 6.273, -1.332], [-4.346, 2.509, -1.332], [-6.519, 6.273, 1.332], [-8.692, 2.509, 1.332], [-2.173, 6.273, 1.332], [-4.346, 2.509, 1.332], [-4.346, 0.0, 2.212], [-6.519, 3.764, 2.212], [0.0, 0.0, 2.212], [-2.173, 3.764, 2.212], [-4.346, 0.0, 4.877], [-6.519, 3.764, 4.877], [0.0, 0.0, 4.877], [-2.173, 3.764, 4.877], [-6.519, 6.273, 5.757], [-8.692, 2.509, 5.757], [-2.173, 6.273, 5.757], [-4.346, 2.509, 5.757], [-6.547, 6.266, 8.404], [-8.636, 2.481, 8.509], [-2.276, 6.291, 8.44], [-4.278, 2.491, 8.417], [-6.406, 3.778, 9.238], [-2.137, 3.79, 9.26], [-8.744, 7.428, 9.252], [-4.448, 0.028, 9.334], [-8.44, 2.397, 11.924], [-6.241, 3.869, 11.926], [-2.01, 3.828, 11.938], [-0.095, 7.306, 11.937], [-4.709, 0.123, 12.012], [-2.518, 6.393, 12.488], [-4.135, 2.558, 12.889], [-6.66, 6.218, 13.311], [-8.173, 1.849, 14.14], [-7.896, 4.725, 14.563], [-2.927, 6.711, 14.794], [-3.15, 2.88, 14.88], [-7.486, 3.128, 15.0], [-5.654, 6.697, 15.414], [-5.86, 2.943, 15.57], [-1.452, 1.074, 15.64], [-1.499, 4.873, 15.694], [-4.105, 6.735, 16.111], [-3.977, 2.979, 16.441], [-8.413, 2.962, 16.476], [-4.014, 4.889, 16.498], [-4.031, 1.001, 16.516], [-8.438, 6.818, 16.611], [-2.323, 2.974, 17.373], [-2.276, 6.73, 17.419], [-6.606, 1.044, 17.34], [-6.632, 4.953, 17.34], [-0.606, 1.116, 18.256], [-0.574, 4.86, 18.206], [-0.601, 2.981, 18.313], [-0.605, 6.754, 18.149], [-4.954, 2.97, 18.128], [-5.04, 6.716, 18.183], [-7.539, 2.979, 19.011], [-7.545, 6.744, 19.176], [-3.226, 1.081, 19.021], [-3.227, 4.868, 19.036], [-5.8, 1.079, 19.886], [-5.822, 4.862, 19.912], [-5.806, 2.979, 19.938], [-5.783, 6.734, 19.856], [-1.424, 2.997, 19.97], [-1.453, 6.747, 19.962], [-4.106, 2.987, 20.726], [-4.066, 6.736, 20.717], [-8.405, 1.108, 20.822], [-8.384, 4.856, 20.816], [-2.392, 1.11, 21.605], [-2.346, 4.876, 21.632], [-2.214, 2.975, 21.706], [-2.365, 6.749, 21.551], [-6.689, 2.925, 21.515], [-6.602, 6.74, 21.847], [-0.69, 2.969, 22.548], [-0.639, 6.742, 22.528], [-4.996, 1.159, 22.414], [-4.997, 4.843, 22.526]]}, "structure_relaxed_in_r2scan": {"lattice_angstrom": [[0.0, 7.528, 0.0], [-8.692, 0.0, 0.0], [1.975, -0.738, 41.549]], "species": ["O", "O", "O", "O", "V", "V", "O", "Sr", "O", "V", "O", "O", "O", "V", "O", "O", "O", "Sr", "Sr", "Se", "Se", "Se", "Se", "Cd", "Cd", "Cd", "Cd", "Se", "Se", "Se", "Se", "Cd", "Cd", "Cd", "Cd", "Se", "Se", "Se", "Se", "Cd", "Cd", "Cd", "Cd", "Se", "Se", "Se", "Se", "Cd", "Cd", "Cd", "Cd", "Se", "Se", "Se", "Se", "Cd", "Cd", "Cd", "Cd", "Se", "Se", "Se", "Se", "Cd", "Cd", "Cd", "Cd", "Se", "Se", "Se", "Se", "Cd", "Cd", "Cd", "Cd", "Cd", "Se", "Se", "Se", "Se", "Cd", "Cd", "Cd", "O", "O", "O", "O", "V", "O", "O", "Sr", "Sr", "V", "V", "O", "O", "O", "O", "O", "O", "Sr", "Sr", "O", "O", "V", "V", "O", "O", "O", "O", "Sr", "Sr", "O", "O", "V", "V", "O", "O", "O", "O", "Sr", "Sr", "O", "O", "V", "V", "O", "O", "O", "O", "Sr", "Sr"], "cartesian_positions_angstrom": [[-0.899, 5.5, -18.326], [-0.838, 1.817, -18.143], [-5.318, 7.465, -18.231], [-5.284, 3.841, -18.146], [-1.093, 7.591, -18.196], [-0.786, 3.766, -17.874], [-7.848, 3.771, -17.441], [-3.271, 5.464, -16.995], [-7.122, 6.571, -16.565], [-5.801, 0.071, -16.577], [-1.386, 7.239, -16.557], [-1.466, 3.86, -16.334], [-6.457, 1.714, -16.449], [-5.435, 3.203, -16.491], [-3.872, 2.809, -16.177], [-4.448, 7.229, -15.67], [-5.863, 4.38, -15.439], [-8.248, 5.026, -15.072], [-2.343, 1.403, -15.01], [-0.018, 2.545, -12.996], [-2.083, 6.295, -13.032], [-6.555, 6.293, -12.773], [-4.282, 2.474, -12.779], [-6.465, 3.76, -11.977], [-4.312, 7.47, -11.993], [-2.149, 3.808, -11.932], [-8.687, 0.04, -11.904], [-6.511, 3.753, -9.29], [-4.339, 7.511, -9.297], [-2.162, 3.79, -9.27], [-0.008, 0.028, -9.247], [-6.516, 6.269, -8.455], [-8.685, 2.54, -8.427], [-2.177, 6.294, -8.423], [-4.335, 2.496, -8.457], [-6.519, 6.273, -5.757], [-8.692, 2.509, -5.757], [-2.173, 6.273, -5.757], [-4.346, 2.509, -5.757], [-4.346, 0.0, -4.877], [-6.519, 3.764, -4.877], [0.0, 0.0, -4.877], [-2.173, 3.764, -4.877], [-4.346, 0.0, -2.212], [-6.519, 3.764, -2.212], [0.0, 0.0, -2.212], [-2.173, 3.764, -2.212], [-6.519, 6.273, -1.332], [-8.692, 2.509, -1.332], [-2.173, 6.273, -1.332], [-4.346, 2.509, -1.332], [-6.519, 6.273, 1.332], [-8.692, 2.509, 1.332], [-2.173, 6.273, 1.332], [-4.346, 2.509, 1.332], [-4.346, 0.0, 2.212], [-6.519, 3.764, 2.212], [0.0, 0.0, 2.212], [-2.173, 3.764, 2.212], [-4.346, 0.0, 4.877], [-6.519, 3.764, 4.877], [0.0, 0.0, 4.877], [-2.173, 3.764, 4.877], [-6.519, 6.273, 5.757], [-8.692, 2.509, 5.757], [-2.173, 6.273, 5.757], [-4.346, 2.509, 5.757], [-6.537, 6.261, 8.398], [-8.622, 2.484, 8.486], [-2.284, 6.297, 8.428], [-4.269, 2.485, 8.406], [-6.39, 3.775, 9.265], [-2.13, 3.789, 9.262], [-8.741, 7.424, 9.24], [-4.455, 0.031, 9.368], [-8.457, 2.431, 11.985], [-6.231, 3.882, 11.927], [-2.032, 3.841, 11.922], [-0.05, 7.32, 11.912], [-4.688, 0.134, 12.034], [-2.475, 6.418, 12.492], [-4.154, 2.575, 12.994], [-6.632, 6.235, 13.388], [-8.167, 1.831, 14.154], [-7.907, 4.713, 14.555], [-2.916, 6.71, 14.811], [-3.1, 2.878, 14.902], [-7.483, 3.121, 15.012], [-5.637, 6.699, 15.435], [-5.851, 2.946, 15.557], [-1.437, 1.089, 15.694], [-1.484, 4.86, 15.745], [-4.058, 6.742, 16.135], [-3.981, 2.99, 16.476], [-8.406, 2.958, 16.484], [-4.035, 4.88, 16.515], [-4.051, 1.003, 16.533], [-8.446, 6.813, 16.614], [-2.335, 2.981, 17.4], [-2.307, 6.726, 17.429], [-6.622, 1.034, 17.342], [-6.654, 4.968, 17.348], [-0.625, 1.116, 18.253], [-0.58, 4.859, 18.211], [-0.606, 2.981, 18.348], [-0.623, 6.755, 18.174], [-4.963, 2.966, 18.166], [-5.059, 6.711, 18.23], [-7.566, 2.976, 19.036], [-7.57, 6.756, 19.197], [-3.229, 1.098, 19.047], [-3.232, 4.856, 19.072], [-5.802, 1.076, 19.906], [-5.844, 4.861, 19.936], [-5.819, 2.983, 19.948], [-5.811, 6.74, 19.862], [-1.438, 2.997, 19.986], [-1.468, 6.748, 19.98], [-4.096, 3.0, 20.776], [-4.064, 6.732, 20.742], [-8.438, 1.133, 20.844], [-8.409, 4.846, 20.836], [-2.41, 1.107, 21.615], [-2.348, 4.874, 21.659], [-2.249, 2.978, 21.704], [-2.407, 6.759, 21.548], [-6.689, 2.904, 21.536], [-6.604, 6.742, 21.877], [-0.689, 2.965, 22.56], [-0.635, 6.748, 22.538], [-4.991, 1.181, 22.444], [-4.998, 4.834, 22.553]]}}, {"contact_face": "(100)", "contact_strains_percent": [-1.7, -5.4], "area_angstrom2": 81.8, "formula": "Cd39O60Se40Sr19V18", "electron_barrier_eV": -0.21, "hole_barrier_eV": 1.63, "interface_energy_J_per_m2": 0.14, "rough_electron_barrier_at_the_opposite_face_eV": 0.07, "k_mesh": [4, 4, 1], "largest_force_eV_per_angstrom": 0.132, "relaxation_settled": true, "thickest_mixed_layer_angstrom": 0.0, "contact_atoms": 97, "contact_atoms_over_3.6_angstrom_from_the_semiconductors": 80, "structure_from_the_learned_potential": {"lattice_angstrom": [[0.0, 7.528, 0.0], [-10.865, -3.764, 0.0], [-2.113, 2.506, 43.041]], "species": ["O", "O", "O", "O", "O", "O", "O", "O", "O", "O", "O", "O", "V", "V", "V", "V", "V", "V", "O", "O", "O", "O", "O", "O", "Sr", "Sr", "Sr", "Sr", "Se", "Se", "Se", "Se", "Se", "Cd", "Cd", "Cd", "Cd", "Cd", "Se", "Se", "Se", "Se", "Se", "Cd", "Cd", "Cd", "Cd", "Cd", "Se", "Se", "Se", "Se", "Se", "Cd", "Cd", "Cd", "Cd", "Cd", "Se", "Se", "Se", "Se", "Se", "Cd", "Cd", "Cd", "Cd", "Cd", "Se", "Se", "Se", "Se", "Se", "Cd", "Cd", "Cd", "Cd", "Cd", "Se", "Se", "Se", "Se", "Se", "Cd", "Cd", "Cd", "Cd", "Cd", "Se", "Se", "Se", "Se", "Se", "Cd", "Cd", "Cd", "Cd", "Cd", "Se", "Se", "Cd", "Cd", "Se", "Se", "Se", "Cd", "Cd", "Sr", "Sr", "O", "O", "Sr", "O", "O", "O", "O", "V", "V", "V", "V", "V", "V", "O", "O", "O", "O", "O", "O", "O", "O", "O", "O", "O", "O", "Sr", "Sr", "Sr", "Sr", "Sr", "Sr", "O", "O", "O", "O", "O", "O", "V", "V", "V", "V", "V", "V", "O", "O", "O", "O", "O", "O", "O", "O", "O", "O", "O", "O", "Sr", "Sr", "Sr", "Sr", "Sr", "Sr", "O", "O", "O", "O", "O", "O"], "cartesian_positions_angstrom": [[-1.413, 3.584, -18.1], [-5.114, -0.185, -18.144], [-8.69, -0.222, -18.143], [-1.46, -0.22, -17.984], [-5.054, 3.532, -18.024], [-10.537, -2.098, -18.082], [-8.691, 3.584, -17.948], [-3.323, 5.433, -17.975], [-6.846, -2.098, -18.072], [-3.208, 1.671, -17.966], [-6.949, 1.691, -17.822], [-10.432, 1.694, -17.813], [-3.327, -0.258, -17.663], [-6.891, -0.256, -17.666], [-3.203, 3.5, -17.654], [-10.495, -0.231, -17.652], [-6.827, 3.603, -17.606], [-10.548, -3.899, -17.588], [-3.438, -0.242, -16.008], [-3.123, 3.521, -15.998], [-7.035, -0.384, -16.008], [-10.335, -0.378, -16.0], [-6.878, 3.78, -15.927], [-10.49, -3.73, -15.912], [-8.682, 1.694, -15.864], [-8.688, -2.139, -15.043], [-4.693, -2.275, -15.187], [-1.86, 1.479, -15.185], [-2.225, 6.332, -13.02], [-4.295, 2.567, -13.013], [-10.85, -1.295, -12.836], [-6.54, -1.296, -12.827], [-8.69, 2.556, -12.886], [-6.46, 3.702, -11.891], [-0.057, -0.058, -11.897], [-4.32, 0.09, -11.962], [-2.199, 3.856, -11.962], [-8.697, 0.056, -11.877], [-6.509, 3.75, -9.264], [-0.012, -0.012, -9.268], [-4.353, 0.019, -9.316], [-2.168, 3.784, -9.317], [-8.694, 0.001, -9.262], [-10.883, -1.256, -8.416], [-6.503, -1.256, -8.416], [-8.694, 2.516, -8.402], [-2.196, 6.279, -8.406], [-4.322, 2.514, -8.406], [-10.865, -1.255, -5.757], [-6.519, -1.255, -5.757], [-8.692, 2.509, -5.757], [-2.173, 6.273, -5.757], [-4.346, 2.509, -5.757], [-8.692, 0.0, -4.877], [-4.346, 0.0, -4.877], [-6.519, 3.764, -4.877], [0.0, 0.0, -4.877], [-2.173, 3.764, -4.877], [-8.692, 0.0, -2.212], [-4.346, 0.0, -2.212], [-6.519, 3.764, -2.212], [0.0, 0.0, -2.212], [-2.173, 3.764, -2.212], [-10.865, -1.255, -1.332], [-6.519, -1.255, -1.332], [-8.692, 2.509, -1.332], [-2.173, 6.273, -1.332], [-4.346, 2.509, -1.332], [-10.865, -1.255, 1.332], [-6.519, -1.255, 1.332], [-8.692, 2.509, 1.332], [-2.173, 6.273, 1.332], [-4.346, 2.509, 1.332], [-8.692, 0.0, 2.212], [-4.346, 0.0, 2.212], [-6.519, 3.764, 2.212], [0.0, 0.0, 2.212], [-2.173, 3.764, 2.212], [-8.692, 0.0, 4.877], [-4.346, 0.0, 4.877], [-6.519, 3.764, 4.877], [0.0, 0.0, 4.877], [-2.173, 3.764, 4.877], [-10.865, -1.255, 5.757], [-6.519, -1.255, 5.757], [-8.692, 2.509, 5.757], [-2.173, 6.273, 5.757], [-4.346, 2.509, 5.757], [-10.868, -1.237, 8.418], [-6.555, -1.236, 8.42], [-8.674, 2.474, 8.438], [-2.154, 6.237, 8.434], [-4.336, 2.509, 8.456], [-10.843, -3.753, 9.2], [-4.341, -0.035, 9.188], [-6.526, 3.789, 9.233], [-2.156, 3.743, 9.358], [-8.715, -0.019, 9.374], [-10.768, -3.638, 11.864], [-4.333, -0.194, 11.879], [-1.993, 6.242, 12.415], [-4.418, 2.323, 12.28], [-6.491, 3.857, 11.926], [-2.114, 3.632, 12.037], [-8.87, -0.1, 12.032], [-8.608, 2.442, 12.363], [-6.66, -1.133, 12.845], [-10.777, 0.373, 14.699], [-3.561, 4.4, 14.807], [-9.02, 2.315, 14.773], [-5.184, 2.368, 14.744], [-0.047, 0.363, 14.862], [-5.547, -1.42, 14.786], [-1.638, 5.96, 14.833], [-9.0, -1.57, 14.882], [-1.736, 2.321, 14.921], [-5.373, 2.368, 16.371], [-8.9, 2.242, 16.45], [-5.454, -1.281, 16.438], [-8.928, -1.539, 16.525], [-1.768, 6.065, 16.831], [-1.804, 2.269, 16.601], [-8.951, 0.408, 16.763], [-5.32, 4.137, 16.758], [-3.656, 6.074, 16.746], [-9.017, 4.152, 16.855], [-1.703, 0.426, 16.829], [-5.441, 0.436, 16.831], [-7.147, 2.307, 16.886], [-10.733, 2.251, 16.804], [-1.812, 4.138, 16.819], [-3.603, 2.251, 16.946], [-10.774, -1.443, 16.873], [-7.164, -1.514, 17.036], [-10.786, -3.361, 18.771], [-3.617, 0.432, 18.747], [-7.192, 0.393, 18.754], [-10.781, 0.394, 18.722], [-3.635, 4.172, 18.751], [-7.169, 4.123, 18.71], [-8.941, 2.283, 19.12], [-1.778, 6.041, 18.634], [-5.31, -1.426, 19.144], [-8.981, -1.426, 19.12], [-1.713, 2.269, 19.085], [-5.375, 2.328, 19.18], [-9.098, 2.097, 20.938], [-1.83, 6.198, 21.137], [-5.511, -1.615, 20.95], [-9.062, -1.693, 20.935], [-1.808, 2.496, 20.925], [-5.438, 2.093, 20.975], [-8.581, 4.199, 20.908], [-2.155, 0.328, 20.878], [-4.931, 0.456, 20.988], [-9.418, 0.421, 20.97], [-1.326, 4.163, 20.926], [-5.794, 4.227, 20.962], [-10.873, 2.626, 20.816], [-3.451, 5.591, 20.887], [-7.157, -1.021, 20.959], [-10.794, -1.942, 20.943], [-3.53, 2.729, 20.938], [-7.182, 1.836, 21.0], [-10.789, -3.295, 23.205], [-3.59, 0.47, 23.229], [-7.184, 0.358, 23.148], [-10.791, 0.353, 23.187], [-3.604, 4.16, 23.15], [-7.203, 4.158, 23.184], [-9.051, 2.368, 22.734], [-1.75, 6.126, 22.85], [-5.292, -1.447, 22.773], [-8.975, -1.484, 22.785], [-1.724, 2.233, 22.746], [-5.334, 2.345, 22.809]]}, "structure_relaxed_in_r2scan": {"lattice_angstrom": [[0.0, 7.528, 0.0], [-10.865, -3.764, 0.0], [-2.058, 2.402, 42.894]], "species": ["O", "O", "O", "O", "O", "O", "O", "O", "O", "O", "O", "O", "V", "V", "V", "V", "V", "V", "O", "O", "O", "O", "O", "O", "Sr", "Sr", "Sr", "Sr", "Se", "Se", "Se", "Se", "Se", "Cd", "Cd", "Cd", "Cd", "Cd", "Se", "Se", "Se", "Se", "Se", "Cd", "Cd", "Cd", "Cd", "Cd", "Se", "Se", "Se", "Se", "Se", "Cd", "Cd", "Cd", "Cd", "Cd", "Se", "Se", "Se", "Se", "Se", "Cd", "Cd", "Cd", "Cd", "Cd", "Se", "Se", "Se", "Se", "Se", "Cd", "Cd", "Cd", "Cd", "Cd", "Se", "Se", "Se", "Se", "Se", "Cd", "Cd", "Cd", "Cd", "Cd", "Se", "Se", "Se", "Se", "Se", "Cd", "Cd", "Cd", "Cd", "Cd", "Se", "Se", "Cd", "Cd", "Se", "Se", "Se", "Cd", "Cd", "Sr", "Sr", "O", "O", "Sr", "O", "O", "O", "O", "V", "V", "V", "V", "V", "V", "O", "O", "O", "O", "O", "O", "O", "O", "O", "O", "O", "O", "Sr", "Sr", "Sr", "Sr", "Sr", "Sr", "O", "O", "O", "O", "O", "O", "V", "V", "V", "V", "V", "V", "O", "O", "O", "O", "O", "O", "O", "O", "O", "O", "O", "O", "Sr", "Sr", "Sr", "Sr", "Sr", "Sr", "O", "O", "O", "O", "O", "O"], "cartesian_positions_angstrom": [[-1.423, 3.717, -18.024], [-5.123, -0.051, -18.069], [-8.718, -0.105, -18.065], [-1.456, -0.108, -17.95], [-5.079, 3.645, -17.978], [-10.563, -1.973, -18.009], [-8.716, 3.71, -17.936], [-3.352, 5.561, -17.927], [-6.852, -1.97, -18.015], [-3.201, 1.801, -17.928], [-6.976, 1.814, -17.81], [-10.437, 1.813, -17.781], [-3.321, -0.09, -17.671], [-6.898, -0.127, -17.667], [-3.228, 3.662, -17.655], [-10.517, -0.117, -17.613], [-6.852, 3.72, -17.622], [-10.553, -3.795, -17.573], [-3.402, -0.078, -16.012], [-3.174, 3.674, -15.997], [-7.029, -0.253, -15.999], [-10.369, -0.254, -15.956], [-6.927, 3.886, -15.94], [-10.478, -3.634, -15.898], [-8.68, 1.805, -15.862], [-8.695, -2.009, -15.095], [-4.76, -2.07, -15.363], [-1.824, 1.676, -15.304], [-2.227, 6.288, -13.037], [-4.288, 2.518, -13.024], [-10.855, -1.318, -12.807], [-6.529, -1.318, -12.819], [-8.69, 2.528, -12.854], [-6.437, 3.674, -11.927], [-0.082, -0.093, -11.925], [-4.294, 0.061, -11.973], [-2.22, 3.833, -11.974], [-8.69, 0.029, -11.881], [-6.504, 3.728, -9.272], [-0.011, -0.036, -9.27], [-4.347, -0.01, -9.309], [-2.17, 3.755, -9.309], [-8.69, -0.024, -9.248], [-10.883, -1.283, -8.429], [-6.498, -1.284, -8.428], [-8.69, 2.496, -8.417], [-2.192, 6.25, -8.416], [-4.324, 2.486, -8.417], [-10.865, -1.255, -5.757], [-6.519, -1.255, -5.757], [-8.692, 2.509, -5.757], [-2.173, 6.273, -5.757], [-4.346, 2.509, -5.757], [-8.692, 0.0, -4.877], [-4.346, 0.0, -4.877], [-6.519, 3.764, -4.877], [0.0, 0.0, -4.877], [-2.173, 3.764, -4.877], [-8.692, 0.0, -2.212], [-4.346, 0.0, -2.212], [-6.519, 3.764, -2.212], [0.0, 0.0, -2.212], [-2.173, 3.764, -2.212], [-10.865, -1.255, -1.332], [-6.519, -1.255, -1.332], [-8.692, 2.509, -1.332], [-2.173, 6.273, -1.332], [-4.346, 2.509, -1.332], [-10.865, -1.255, 1.332], [-6.519, -1.255, 1.332], [-8.692, 2.509, 1.332], [-2.173, 6.273, 1.332], [-4.346, 2.509, 1.332], [-8.692, 0.0, 2.212], [-4.346, 0.0, 2.212], [-6.519, 3.764, 2.212], [0.0, 0.0, 2.212], [-2.173, 3.764, 2.212], [-8.692, 0.0, 4.877], [-4.346, 0.0, 4.877], [-6.519, 3.764, 4.877], [0.0, 0.0, 4.877], [-2.173, 3.764, 4.877], [-10.865, -1.255, 5.757], [-6.519, -1.255, 5.757], [-8.692, 2.509, 5.757], [-2.173, 6.273, 5.757], [-4.346, 2.509, 5.757], [-10.896, -1.229, 8.416], [-6.574, -1.23, 8.405], [-8.699, 2.479, 8.425], [-2.171, 6.236, 8.42], [-4.348, 2.506, 8.437], [-10.87, -3.745, 9.231], [-4.359, -0.038, 9.218], [-6.538, 3.789, 9.228], [-2.187, 3.751, 9.404], [-8.736, -0.02, 9.395], [-10.798, -3.65, 11.883], [-4.366, -0.188, 11.891], [-2.029, 6.25, 12.528], [-4.457, 2.318, 12.392], [-6.508, 3.86, 11.908], [-2.165, 3.64, 12.061], [-8.863, -0.092, 12.041], [-8.625, 2.455, 12.4], [-6.677, -1.164, 12.909], [-10.724, 0.412, 14.765], [-3.515, 4.317, 14.921], [-8.992, 2.361, 14.784], [-5.165, 2.318, 14.768], [-0.006, 0.407, 14.911], [-5.495, -1.491, 14.794], [-1.608, 5.974, 14.86], [-8.979, -1.531, 14.91], [-1.674, 2.349, 14.981], [-5.34, 2.236, 16.405], [-8.865, 2.317, 16.468], [-5.419, -1.417, 16.45], [-8.893, -1.467, 16.558], [-1.751, 6.114, 16.844], [-1.751, 2.304, 16.67], [-8.921, 0.444, 16.768], [-5.281, 4.21, 16.786], [-3.583, 6.114, 16.744], [-8.993, 4.174, 16.86], [-1.662, 0.449, 16.847], [-5.4, 0.441, 16.823], [-7.118, 2.343, 16.874], [-10.698, 2.278, 16.803], [-1.764, 4.165, 16.846], [-3.562, 2.295, 16.942], [-10.735, -1.418, 16.902], [-7.148, -1.478, 17.012], [-10.734, -3.336, 18.795], [-3.589, 0.444, 18.744], [-7.147, 0.417, 18.752], [-10.732, 0.439, 18.744], [-3.598, 4.182, 18.764], [-7.126, 4.157, 18.707], [-8.906, 2.314, 19.072], [-1.732, 6.067, 18.627], [-5.286, -1.41, 19.09], [-8.942, -1.403, 19.063], [-1.693, 2.289, 19.006], [-5.358, 2.334, 19.116], [-8.997, 2.157, 20.904], [-1.766, 6.202, 21.086], [-5.432, -1.576, 20.907], [-9.004, -1.609, 20.895], [-1.746, 2.478, 20.881], [-5.368, 2.153, 20.925], [-8.602, 4.226, 20.88], [-2.085, 0.347, 20.842], [-4.949, 0.459, 20.949], [-9.325, 0.439, 20.93], [-1.336, 4.182, 20.87], [-5.702, 4.237, 20.923], [-10.827, 2.616, 20.804], [-3.432, 5.65, 20.843], [-7.125, -1.076, 20.922], [-10.769, -1.858, 20.891], [-3.506, 2.68, 20.886], [-7.146, 1.902, 20.961], [-10.746, -3.286, 23.08], [-3.55, 0.481, 23.126], [-7.139, 0.387, 23.036], [-10.748, 0.39, 23.072], [-3.559, 4.181, 23.038], [-7.161, 4.186, 23.078], [-9.009, 2.377, 22.735], [-1.714, 6.126, 22.802], [-5.26, -1.432, 22.761], [-8.953, -1.455, 22.773], [-1.697, 2.263, 22.703], [-5.305, 2.354, 22.795]]}}, {"contact_face": "(110)", "contact_strains_percent": [0.4, -1.7], "area_angstrom2": 81.8, "formula": "Cd38O65Se35Sr21V20", "electron_barrier_eV": -0.17, "hole_barrier_eV": 1.59, "interface_energy_J_per_m2": 0.87, "rough_electron_barrier_at_the_opposite_face_eV": -0.56, "depth_of_the_deepest_atom_whose_bonding_differs_from_the_bulks_angstrom": 4.5, "k_mesh": [4, 4, 1], "largest_force_eV_per_angstrom": 0.032, "relaxation_settled": true, "thickest_mixed_layer_angstrom": 0.2, "contact_atoms": 106, "contact_atoms_over_3.6_angstrom_from_the_semiconductors": 82, "structure_from_the_learned_potential": {"lattice_angstrom": [[0.0, 7.528, 0.0], [-10.865, -3.764, 0.0], [0.218, 0.281, 41.164]], "species": ["O", "O", "O", "O", "O", "O", "O", "O", "O", "O", "V", "Sr", "V", "Sr", "Sr", "V", "V", "Sr", "O", "O", "O", "O", "O", "O", "O", "O", "O", "Cd", "Sr", "Cd", "Cd", "Se", "Se", "Se", "Se", "Se", "Cd", "Cd", "Cd", "Cd", "Cd", "Se", "Se", "Se", "Se", "Se", "Cd", "Cd", "Cd", "Cd", "Cd", "Se", "Se", "Se", "Se", "Se", "Cd", "Cd", "Cd", "Cd", "Cd", "Se", "Se", "Se", "Se", "Se", "Cd", "Cd", "Cd", "Cd", "Cd", "Se", "Se", "Se", "Se", "Se", "Cd", "Cd", "Cd", "Cd", "Cd", "Se", "Se", "Se", "Se", "Se", "Cd", "Cd", "Cd", "Cd", "Cd", "Se", "Se", "Se", "Se", "Se", "Cd", "Cd", "Cd", "Cd", "Cd", "O", "O", "O", "O", "O", "O", "V", "V", "O", "O", "Sr", "Sr", "Sr", "O", "Sr", "V", "V", "O", "O", "O", "O", "O", "O", "O", "O", "O", "O", "O", "O", "O", "V", "V", "V", "V", "Sr", "Sr", "Sr", "Sr", "O", "O", "O", "O", "O", "O", "O", "O", "O", "O", "O", "O", "V", "V", "V", "V", "Sr", "Sr", "Sr", "Sr", "O", "O", "O", "O", "O", "O", "O", "O", "O", "O", "O", "O", "V", "V", "V", "V", "Sr", "Sr", "Sr", "Sr"], "cartesian_positions_angstrom": [[-9.733, 2.012, -15.605], [-6.994, -1.599, -15.558], [-4.272, 5.857, -15.583], [-1.574, 5.803, -15.511], [-9.696, -1.649, -15.508], [-1.543, 2.054, -15.519], [-4.223, 2.03, -15.452], [-7.054, 1.959, -15.311], [-5.743, 3.935, -14.392], [-11.013, 3.93, -14.287], [-11.026, -1.706, -14.238], [-2.875, 0.032, -14.134], [-5.522, 2.079, -14.266], [-8.365, 3.999, -14.157], [-2.884, 3.971, -14.149], [-10.971, 2.065, -14.126], [-5.667, -1.686, -14.07], [-8.312, 0.077, -14.061], [-0.254, 3.931, -14.139], [-5.59, 0.205, -14.076], [-6.977, -1.825, -12.91], [-9.572, 1.998, -12.976], [-4.287, 5.628, -12.93], [-1.341, 5.929, -12.758], [-9.94, -1.75, -12.786], [-1.767, 1.914, -12.699], [-4.831, 2.399, -12.614], [-0.357, 0.3, -11.811], [-11.004, 0.255, -11.62], [-5.511, 4.397, -11.585], [-3.286, 1.783, -11.149], [-2.244, 3.677, -9.349], [-4.352, -0.001, -9.491], [-8.742, -0.021, -9.514], [-6.521, 3.806, -9.303], [-10.898, 3.721, -9.278], [-10.817, -1.254, -8.345], [-6.643, -1.19, -8.399], [-8.715, 2.363, -8.405], [-2.283, 6.277, -8.394], [-4.46, 2.419, -8.308], [-10.865, -1.255, -5.757], [-6.519, -1.255, -5.757], [-8.692, 2.509, -5.757], [-2.173, 6.273, -5.757], [-4.346, 2.509, -5.757], [-8.692, 0.0, -4.877], [-4.346, 0.0, -4.877], [-6.519, 3.764, -4.877], [0.0, 0.0, -4.877], [-2.173, 3.764, -4.877], [-8.692, 0.0, -2.212], [-4.346, 0.0, -2.212], [-6.519, 3.764, -2.212], [0.0, 0.0, -2.212], [-2.173, 3.764, -2.212], [-10.865, -1.255, -1.332], [-6.519, -1.255, -1.332], [-8.692, 2.509, -1.332], [-2.173, 6.273, -1.332], [-4.346, 2.509, -1.332], [-10.865, -1.255, 1.332], [-6.519, -1.255, 1.332], [-8.692, 2.509, 1.332], [-2.173, 6.273, 1.332], [-4.346, 2.509, 1.332], [-8.692, 0.0, 2.212], [-4.346, 0.0, 2.212], [-6.519, 3.764, 2.212], [0.0, 0.0, 2.212], [-2.173, 3.764, 2.212], [-8.692, 0.0, 4.877], [-4.346, 0.0, 4.877], [-6.519, 3.764, 4.877], [0.0, 0.0, 4.877], [-2.173, 3.764, 4.877], [-10.865, -1.255, 5.757], [-6.519, -1.255, 5.757], [-8.692, 2.509, 5.757], [-2.173, 6.273, 5.757], [-4.346, 2.509, 5.757], [-10.853, -1.227, 8.427], [-6.509, -1.242, 8.464], [-8.672, 2.474, 8.427], [-2.2, 6.287, 8.422], [-4.361, 2.46, 8.448], [-10.854, 3.761, 9.132], [-2.198, 3.768, 9.189], [-6.517, 3.768, 9.25], [-8.683, -0.014, 9.334], [-4.343, -0.024, 9.389], [-10.77, 3.811, 11.796], [-2.284, 3.806, 11.866], [-6.547, 3.735, 11.929], [-8.718, -0.062, 12.051], [-4.248, -0.105, 12.107], [-0.158, 2.515, 12.617], [-1.908, 6.244, 12.711], [-6.493, -1.308, 12.77], [-4.405, 2.455, 12.719], [-8.698, 2.47, 12.735], [-0.822, 2.329, 14.711], [-6.69, 2.306, 14.844], [-9.517, 2.37, 14.812], [-1.474, 6.124, 14.898], [-6.837, -1.416, 14.949], [-3.938, 2.361, 14.876], [-5.39, 2.338, 15.908], [0.005, 6.114, 15.928], [-5.334, 4.265, 16.106], [-5.307, 0.412, 16.118], [-8.133, 0.561, 16.045], [-8.107, 4.119, 16.085], [-2.68, 0.503, 16.07], [-10.799, 0.484, 16.191], [-2.664, 4.19, 16.062], [-0.054, 2.342, 16.237], [-5.585, -1.421, 16.228], [-10.8, -3.319, 16.22], [-9.334, -1.416, 17.228], [-3.944, 6.098, 17.305], [-6.73, 2.338, 17.482], [-1.325, 2.352, 17.466], [-1.295, 6.1, 17.533], [-4.008, 2.343, 17.53], [-9.423, 2.339, 17.491], [-6.669, -1.419, 17.589], [-2.678, 0.456, 18.825], [-8.112, 0.452, 18.823], [-2.691, 4.228, 18.836], [-8.11, 4.231, 18.816], [-2.653, 6.104, 18.772], [-8.113, -1.421, 18.88], [-2.742, 2.342, 18.881], [-8.107, 2.339, 18.801], [-5.38, 0.513, 18.821], [0.044, 4.283, 18.831], [-5.378, 4.17, 18.822], [0.042, 0.398, 18.834], [-4.087, 6.115, 20.12], [-9.515, -1.425, 20.128], [-4.035, 2.334, 20.22], [-9.477, 2.344, 20.185], [-6.803, -1.421, 20.224], [-1.338, 2.346, 20.187], [-6.764, 2.34, 20.212], [-1.346, 6.098, 20.207], [-5.409, 0.461, 21.564], [0.049, 4.224, 21.553], [-5.395, 4.224, 21.541], [0.021, 0.457, 21.54], [-5.405, -1.42, 21.512], [0.026, 2.34, 21.533], [-5.406, 2.344, 21.6], [0.032, 6.107, 21.554], [-8.118, 0.474, 21.55], [-2.684, 4.243, 21.544], [-8.116, 4.21, 21.554], [-2.685, 0.435, 21.542], [-6.756, -1.437, 22.914], [-1.324, 2.348, 22.906], [-6.73, 2.362, 22.978], [-1.308, 6.094, 22.926], [-9.465, -1.448, 22.899], [-4.041, 2.339, 22.938], [-9.447, 2.369, 22.897], [-4.022, 6.103, 22.876], [-8.13, 0.468, 24.221], [-2.696, 4.214, 24.285], [-8.102, 4.223, 24.344], [-2.668, 0.458, 24.266], [-8.096, -1.406, 24.249], [-2.652, 2.332, 24.232], [-8.159, 2.331, 24.281], [-2.701, 6.1, 24.284], [0.016, 4.237, 24.261], [-5.408, 4.283, 24.251], [0.023, 0.437, 24.256], [-5.405, 0.425, 24.27]]}, "structure_relaxed_in_r2scan": {"lattice_angstrom": [[0.0, 7.528, 0.0], [-10.865, -3.764, 0.0], [0.2, 0.284, 41.193]], "species": ["O", "O", "O", "O", "O", "O", "O", "O", "O", "O", "V", "Sr", "V", "Sr", "Sr", "V", "V", "Sr", "O", "O", "O", "O", "O", "O", "O", "O", "O", "Cd", "Sr", "Cd", "Cd", "Se", "Se", "Se", "Se", "Se", "Cd", "Cd", "Cd", "Cd", "Cd", "Se", "Se", "Se", "Se", "Se", "Cd", "Cd", "Cd", "Cd", "Cd", "Se", "Se", "Se", "Se", "Se", "Cd", "Cd", "Cd", "Cd", "Cd", "Se", "Se", "Se", "Se", "Se", "Cd", "Cd", "Cd", "Cd", "Cd", "Se", "Se", "Se", "Se", "Se", "Cd", "Cd", "Cd", "Cd", "Cd", "Se", "Se", "Se", "Se", "Se", "Cd", "Cd", "Cd", "Cd", "Cd", "Se", "Se", "Se", "Se", "Se", "Cd", "Cd", "Cd", "Cd", "Cd", "O", "O", "O", "O", "O", "O", "V", "V", "O", "O", "Sr", "Sr", "Sr", "O", "Sr", "V", "V", "O", "O", "O", "O", "O", "O", "O", "O", "O", "O", "O", "O", "O", "V", "V", "V", "V", "Sr", "Sr", "Sr", "Sr", "O", "O", "O", "O", "O", "O", "O", "O", "O", "O", "O", "O", "V", "V", "V", "V", "Sr", "Sr", "Sr", "Sr", "O", "O", "O", "O", "O", "O", "O", "O", "O", "O", "O", "O", "V", "V", "V", "V", "Sr", "Sr", "Sr", "Sr"], "cartesian_positions_angstrom": [[-9.714, 2.005, -15.628], [-6.984, -1.59, -15.585], [-4.263, 5.861, -15.591], [-1.56, 5.798, -15.538], [-9.684, -1.647, -15.542], [-1.535, 2.053, -15.542], [-4.212, 2.021, -15.472], [-7.029, 1.954, -15.346], [-5.732, 3.931, -14.407], [-11.005, 3.928, -14.307], [-11.012, -1.703, -14.279], [-2.853, 0.023, -14.172], [-5.524, 2.067, -14.308], [-8.346, 4.004, -14.209], [-2.876, 3.976, -14.18], [-10.947, 2.062, -14.162], [-5.616, -1.678, -14.114], [-8.285, 0.06, -14.089], [-0.244, 3.928, -14.166], [-5.574, 0.213, -14.082], [-6.974, -1.837, -12.94], [-9.565, 2.005, -12.988], [-4.291, 5.628, -12.945], [-1.345, 5.924, -12.776], [-9.935, -1.751, -12.808], [-1.778, 1.927, -12.698], [-4.885, 2.399, -12.616], [-0.327, 0.27, -11.872], [-11.016, 0.244, -11.676], [-5.646, 4.356, -11.685], [-3.333, 1.753, -11.213], [-2.249, 3.684, -9.349], [-4.354, 0.023, -9.455], [-8.766, -0.007, -9.465], [-6.516, 3.82, -9.3], [-10.908, 3.736, -9.294], [-10.854, -1.249, -8.366], [-6.634, -1.172, -8.436], [-8.714, 2.413, -8.448], [-2.274, 6.259, -8.431], [-4.447, 2.457, -8.328], [-10.865, -1.255, -5.757], [-6.519, -1.255, -5.757], [-8.692, 2.509, -5.757], [-2.173, 6.273, -5.757], [-4.346, 2.509, -5.757], [-8.692, 0.0, -4.877], [-4.346, 0.0, -4.877], [-6.519, 3.764, -4.877], [0.0, 0.0, -4.877], [-2.173, 3.764, -4.877], [-8.692, 0.0, -2.212], [-4.346, 0.0, -2.212], [-6.519, 3.764, -2.212], [0.0, 0.0, -2.212], [-2.173, 3.764, -2.212], [-10.865, -1.255, -1.332], [-6.519, -1.255, -1.332], [-8.692, 2.509, -1.332], [-2.173, 6.273, -1.332], [-4.346, 2.509, -1.332], [-10.865, -1.255, 1.332], [-6.519, -1.255, 1.332], [-8.692, 2.509, 1.332], [-2.173, 6.273, 1.332], [-4.346, 2.509, 1.332], [-8.692, 0.0, 2.212], [-4.346, 0.0, 2.212], [-6.519, 3.764, 2.212], [0.0, 0.0, 2.212], [-2.173, 3.764, 2.212], [-8.692, 0.0, 4.877], [-4.346, 0.0, 4.877], [-6.519, 3.764, 4.877], [0.0, 0.0, 4.877], [-2.173, 3.764, 4.877], [-10.865, -1.255, 5.757], [-6.519, -1.255, 5.757], [-8.692, 2.509, 5.757], [-2.173, 6.273, 5.757], [-4.346, 2.509, 5.757], [-10.852, -1.229, 8.404], [-6.506, -1.239, 8.436], [-8.669, 2.47, 8.402], [-2.189, 6.29, 8.401], [-4.359, 2.457, 8.418], [-10.845, 3.762, 9.177], [-2.197, 3.767, 9.208], [-6.514, 3.768, 9.257], [-8.684, -0.017, 9.36], [-4.337, -0.028, 9.409], [-10.709, 3.814, 11.81], [-2.282, 3.806, 11.851], [-6.521, 3.731, 11.905], [-8.72, -0.066, 12.039], [-4.242, -0.104, 12.091], [-0.163, 2.515, 12.671], [-1.872, 6.254, 12.714], [-6.49, -1.312, 12.814], [-4.402, 2.452, 12.791], [-8.63, 2.455, 12.844], [-0.86, 2.322, 14.729], [-6.703, 2.306, 14.829], [-9.51, 2.372, 14.842], [-1.486, 6.125, 14.896], [-6.868, -1.414, 14.961], [-3.922, 2.361, 14.903], [-5.423, 2.339, 15.927], [-0.04, 6.118, 15.959], [-5.341, 4.274, 16.088], [-5.317, 0.409, 16.101], [-8.148, 0.567, 16.083], [-8.13, 4.123, 16.117], [-2.691, 0.516, 16.11], [-10.793, 0.477, 16.174], [-2.684, 4.183, 16.104], [-0.061, 2.346, 16.26], [-5.586, -1.419, 16.242], [-10.799, -3.315, 16.212], [-9.36, -1.416, 17.239], [-3.967, 6.099, 17.321], [-6.719, 2.34, 17.472], [-1.324, 2.356, 17.479], [-1.284, 6.097, 17.514], [-4.0, 2.345, 17.539], [-9.424, 2.339, 17.513], [-6.678, -1.417, 17.598], [-2.685, 0.453, 18.836], [-8.115, 0.449, 18.833], [-2.701, 4.232, 18.847], [-8.113, 4.237, 18.826], [-2.635, 6.105, 18.805], [-8.083, -1.42, 18.912], [-2.733, 2.344, 18.906], [-8.097, 2.341, 18.822], [-5.369, 0.516, 18.826], [0.059, 4.282, 18.844], [-5.368, 4.171, 18.826], [0.056, 0.404, 18.847], [-4.086, 6.117, 20.147], [-9.507, -1.425, 20.147], [-4.032, 2.332, 20.241], [-9.475, 2.346, 20.203], [-6.799, -1.422, 20.225], [-1.338, 2.351, 20.181], [-6.764, 2.344, 20.203], [-1.35, 6.097, 20.2], [-5.416, 0.462, 21.571], [0.049, 4.222, 21.561], [-5.393, 4.224, 21.549], [0.015, 0.462, 21.545], [-5.383, -1.421, 21.516], [0.026, 2.342, 21.55], [-5.418, 2.344, 21.61], [0.033, 6.108, 21.562], [-8.118, 0.474, 21.554], [-2.685, 4.24, 21.556], [-8.115, 4.214, 21.56], [-2.684, 0.441, 21.554], [-6.756, -1.439, 22.914], [-1.328, 2.35, 22.906], [-6.737, 2.364, 22.965], [-1.309, 6.094, 22.92], [-9.469, -1.45, 22.912], [-4.046, 2.337, 22.957], [-9.456, 2.376, 22.905], [-4.023, 6.108, 22.894], [-8.13, 0.47, 24.208], [-2.698, 4.214, 24.29], [-8.099, 4.223, 24.346], [-2.661, 0.458, 24.268], [-8.106, -1.402, 24.239], [-2.667, 2.33, 24.23], [-8.189, 2.331, 24.27], [-2.702, 6.098, 24.28], [0.006, 4.234, 24.264], [-5.419, 4.286, 24.256], [0.012, 0.442, 24.257], [-5.417, 0.422, 24.264]]}}], "notes_on_the_results": {"notes": ["at electron barriers under 0.16 eV the Fermi level is inside r²SCAN's own conduction band, whose electrons may hold the barrier up", "the search could add or remove atoms at the chemical potentials given, as if from a reservoir, and the interface energy includes what that gained; had the two crystals been their only source, with pure elements left over, the same cells would give 2.27 J/m², or less if those elements reacted in turn", "the calculated gap is 0.2 to 0.4 eV narrower than the measured one"]}, "run_times": ["structure search with the learned potential PET-MAD, 5 runs (132 to 243 atoms): 871 to 1,781 s each on 16 vCPUs (AMD EPYC).", "r²SCAN relaxation in our DFT code (243 atoms): 537 s on 60 vCPUs (AMD EPYC).", "r²SCAN single point in our DFT code (243 atoms): 692 s on 60 vCPUs (AMD EPYC).", "r²SCAN relaxation in our DFT code, 3 runs (132 to 179 atoms): 467 to 1,202 s each on 16 vCPUs (AMD EPYC).", "r²SCAN single point in our DFT code (132 atoms): 383 s on 16 vCPUs (Intel Xeon).", "r²SCAN single point in our DFT code, 2 runs (176 to 179 atoms): 303 to 698 s each on 60 vCPUs (AMD EPYC, Intel Xeon)."]}